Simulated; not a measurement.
{"material": "amorphous SiO₂/largely crystalline HfO₂ with an oxide layer of Tc, at 10.9×10¹⁴ cations/cm²", "family": "thinner and thicker dipole layers between amorphous silica and largely crystalline hafnia", "design": {"dopant": "Tc", "codopant": null, "share": 50, "cations": 12}, "added_cations_1e14_per_cm2": {"Tc": 10.88}, "method": "Learned potentials made this structure. NEP89 quenched the two films, and PET-MAD relaxed them, and then, with every mass set to 25 u, melted the middle of the stack at 5000 K, held it at 3200 K for 4.5 ps, cooled it to 1400 K in 9 ps and then to 100 K, and relaxed it. r²SCAN at 500 eV (PAW, Γ point, dipole correction) then relaxed it for up to 12 steps, towards 0.12 eV/Å. Atoms tagged 0 stayed where the potentials put them, and those tagged 2 moved as one body. The undoped stacks' and crystalline oxides' values were calculated beforehand in the DFT code, with the same PAW files. A threshold shift is the vacuum step of a blank, which is the same stack with a layer of HfO₂, less this stack's. In trials with Tc alone, at eight cations a cell, no chain of bonds joined the silica to the hafnia in 8 of 11 cells. The shift of such a cell is that of two separate faces with the oxide between them, and not of a bonded gate stack. The blank's layer has as many cations as this one. What HSE06 adds to the blank is taken from a blank with eight. No cell was tested for whether bonds still join the silica to the hafnia.", "check_against_measurements": "At this dose the method failed its check. With La, Al and Y, mean shifts from the blank were 0.37 V off, where predicting no shift gives 0.29, though the three came out in the measured order. From the stack with no layer, which wasn't the check's zero, they were 0.20 V off. The measured values were interpolated or scaled from other doses, and the other elements and quantities are unchecked at this one. No measured shift was compared for Tc.", "limits": "There is no silicon channel, gate metal or fixed charge, and the layer was put at the interface by hand. The potentials have no explicit long-range electrostatics. PET-MAD's energies favour large dipoles more than r²SCAN's do, so it probably exaggerates differences between layers. The slab's free faces can set its gap. The melt's height is fixed by an assumed volume for each oxide, which the added thickness mostly repeats.", "note": "This is one small glass. Its step scatters from glass to glass by 0.6 to 1.2 V, depending on the layer, so only the mean of many is a prediction. A state's shares are as the DFT code divides it among the atoms, and another division would give other shares.", "zero_of_the_shifts": "The blank only adds HfO₂ to HfO₂, which should shift nothing, yet its vacuum step lies 0.41 ± 0.05 V from that of the stack with no layer, for an unknown cause. So the zero of these shifts is unsure by about that much, and those from the blank were mostly more negative than the measured ones.", "r2SCAN": {"vacuum_step_hafnia_less_silica_eV": -1.301, "slab_gap_eV": 1.116, "highest_filled_state_shares": {"Si": 0.0, "O": 0.93, "Hf": 0.06, "Tc": 0.01}, "lowest_empty_state_shares": {"Si": 0.0, "O": 0.48, "Hf": 0.04, "Tc": 0.48}, "threshold_shift_V": -0.629, "largest_force_left_eV_per_angstrom": 0.586, "dopants": {"Tc": {"effective_coordination_number": 3.93, "oxygen_bond_angstrom": 1.72, "share_of_its_oxygens_on_Si": 0.04, "share_of_its_oxygens_on_Hf": 0.45}}, "Si_O_Si_bridges": 47, "oxygens_on_one_Si": 2, "O_O_bonds": 0}, "structure_from_the_learned_potentials": {"cell_angstrom": [10.5, 10.5, 36.0], "elements": "Si Si O O Si O O Si O Si Si Si O O O O Si Si O O O O Si O O O O O Si O Si O O O O O Si O Si O Si O O O O O O O O O Si O Si Si Si Si O Si O O O O O Si Si O O O O O O Si O Hf O Hf O O O O O O O O O Hf O Hf Hf O O O O O O Hf Hf O Hf Hf O O O O O O Hf Hf O Hf Hf Hf O O Hf O Hf O O Hf O Hf O O Hf Hf O Hf O O O O O O Hf O O O O Hf O Hf O O O O O O O O O O Tc O O O O O O O O O O O O Tc O O O Tc O O O O Tc Tc Tc O Tc O O O Tc O O O Tc O Tc O O Tc O O Tc O O O", "tags": "011000010001101000101101010110100101011010111000000101110001111011010101222121111121211212211212111121122221112122212222222212112221112211221111111111111111111111111111111111111111111111111111111111", "positions_angstrom": [[4.136, 7.156, 6.656], [8.172, 9.738, 12.511], [8.57, 0.586, 13.37], [8.192, 3.64, 8.974], [0.783, 10.255, 6.308], [3.46, 0.611, 9.34], [5.888, 6.121, 8.875], [4.42, 6.397, 12.06], [10.328, 5.417, 8.253], [1.398, 2.364, 6.801], [1.23, 7.497, 6.227], [6.865, 7.15, 13.857], [9.544, 9.309, 11.776], [1.045, 3.868, 6.377], [3.115, 2.911, 10.692], [9.166, 0.664, 9.173], [3.33, 0.616, 7.733], [4.938, 7.411, 9.271], [5.397, 6.858, 13.236], [4.761, 0.127, 7.193], [8.006, 2.258, 11.352], [7.76, 5.849, 13.573], [5.347, 4.935, 7.852], [4.175, 0.588, 11.918], [4.253, 4.158, 8.762], [1.43, 3.266, 14.861], [7.31, 9.97, 7.409], [0.483, 6.143, 10.536], [0.19, 9.107, 10.642], [4.71, 5.647, 6.537], [8.8, 3.36, 10.466], [0.608, 2.029, 8.182], [0.932, 1.259, 5.672], [0.796, 0.103, 10.258], [3.703, 7.352, 8.215], [4.722, 4.893, 11.475], [5.804, 9.42, 7.477], [5.563, 1.797, 10.435], [8.82, 4.782, 13.031], [8.168, 1.87, 7.027], [0.06, 1.371, 9.558], [9.794, 10.191, 6.904], [1.811, 1.699, 19.218], [6.862, 10.178, 11.618], [2.823, 6.492, 12.487], [0.265, 6.257, 5.784], [1.03, 7.616, 7.856], [5.348, 8.243, 6.409], [2.071, 10.156, 7.326], [5.714, 8.797, 8.981], [7.937, 3.423, 7.401], [10.301, 2.704, 10.441], [8.584, 0.428, 7.651], [3.943, 1.512, 10.561], [3.712, 4.374, 10.275], [1.889, 6.676, 11.154], [6.418, 3.913, 7.224], [10.377, 4.962, 6.69], [2.784, 7.264, 5.799], [4.602, 7.461, 10.839], [1.573, 8.295, 11.08], [8.773, 4.69, 11.408], [8.49, 3.314, 13.691], [0.256, 6.779, 9.021], [5.804, 0.902, 11.813], [7.627, 8.46, 13.334], [2.973, 2.084, 7.103], [9.946, 8.155, 9.533], [0.846, 8.879, 5.457], [10.303, 5.222, 13.533], [8.918, 4.305, 6.446], [7.886, 2.009, 12.963], [3.587, 0.268, 30.479], [10.206, 7.266, 29.016], [6.073, 2.017, 28.716], [4.728, 1.845, 25.958], [6.07, 5.516, 28.723], [4.03, 5.452, 24.534], [1.396, 4.607, 23.638], [6.934, 1.256, 25.834], [8.868, 8.962, 15.926], [3.709, 8.572, 24.549], [0.821, 9.014, 28.723], [3.05, 1.424, 16.775], [0.819, 5.517, 28.729], [8.485, 5.504, 26.433], [6.727, 3.094, 16.573], [2.294, 2.017, 30.108], [3.463, 9.275, 26.438], [8.835, 3.765, 30.484], [8.796, 2.022, 28.52], [3.058, 3.064, 25.171], [10.258, 0.547, 26.866], [3.549, 2.023, 28.524], [5.444, 3.083, 24.276], [10.206, 3.766, 29.013], [0.472, 1.909, 22.951], [5.23, 0.52, 24.307], [5.807, 3.084, 20.204], [1.407, 2.178, 26.432], [6.071, 9.015, 28.72], [5.076, 3.813, 21.998], [4.853, 3.71, 26.911], [3.547, 9.014, 28.527], [3.584, 3.766, 30.482], [8.793, 5.515, 28.527], [2.292, 5.515, 30.112], [10.011, 8.996, 26.154], [7.691, 4.085, 20.004], [3.465, 3.775, 23.289], [2.292, 9.015, 30.111], [5.256, 7.046, 24.799], [8.835, 0.269, 30.474], [8.834, 7.266, 30.486], [7.541, 9.015, 30.108], [9.806, 7.192, 26.917], [10.209, 0.267, 29.007], [6.394, 3.765, 30.533], [3.544, 5.515, 28.526], [7.543, 2.017, 30.104], [3.584, 7.265, 30.481], [4.959, 0.267, 29.009], [6.396, 0.268, 30.533], [1.144, 3.765, 30.539], [3.364, 4.956, 26.477], [7.541, 5.515, 30.11], [7.541, 3.798, 26.493], [8.744, 2.26, 26.295], [1.146, 0.267, 30.534], [1.144, 7.268, 30.543], [6.393, 7.267, 30.536], [5.155, 6.732, 22.473], [9.685, 5.965, 20.681], [0.606, 8.524, 17.33], [4.956, 3.766, 29.008], [8.795, 9.012, 28.525], [2.298, 2.348, 22.565], [2.837, 0.789, 26.075], [0.821, 2.018, 28.72], [4.956, 7.264, 29.01], [1.564, 7.035, 22.911], [1.797, 8.952, 23.742], [8.201, 9.624, 25.575], [1.99, 3.853, 27.241], [8.58, 1.036, 16.786], [4.705, 1.383, 20.98], [0.463, 0.251, 15.853], [7.096, 2.355, 21.804], [8.162, 2.792, 24.179], [9.589, 5.573, 24.572], [5.581, 9.277, 21.125], [5.872, 0.5, 16.625], [6.863, 3.377, 23.197], [5.357, 5.259, 19.94], [6.935, 6.438, 25.656], [2.982, 9.737, 22.091], [10.46, 8.023, 24.378], [6.333, 8.685, 24.116], [9.948, 4.556, 16.31], [6.852, 1.672, 19.022], [4.972, 0.05, 26.934], [2.956, 5.144, 21.627], [9.593, 10.244, 18.665], [7.281, 4.978, 22.925], [0.616, 8.886, 20.669], [0.728, 6.122, 24.227], [2.033, 3.859, 17.515], [2.734, 5.662, 10.12], [0.091, 2.29, 24.886], [6.327, 6.946, 17.2], [1.73, 5.935, 15.542], [10.078, 0.936, 21.232], [4.385, 2.943, 18.797], [1.65, 6.264, 25.67], [9.823, 9.921, 20.403], [0.642, 4.723, 15.136], [10.06, 9.735, 16.829], [1.55, 9.083, 25.871], [9.384, 4.332, 20.437], [10.326, 3.79, 19.172], [7.744, 6.374, 17.91], [3.674, 7.36, 20.26], [6.886, 10.315, 24.5], [5.129, 5.776, 17.295], [3.631, 9.95, 19.338], [6.613, 7.36, 15.437], [4.2, 10.2, 20.893], [7.778, 0.32, 23.186], [4.334, 6.074, 21.096], [9.855, 3.457, 21.902], [8.446, 9.195, 21.01], [2.8, 2.461, 18.066], [6.28, 1.768, 13.117], [4.426, 7.254, 26.686], [7.004, 1.576, 17.238], [5.824, 8.311, 18.044], [0.719, 0.039, 23.48], [10.017, 3.706, 26.922]]}, "structure_after_r2SCAN": {"cell_angstrom": [10.5, 10.5, 36.0], "elements": "Si Si O O Si O O Si O Si Si Si O O O O Si Si O O O O Si O O O O O Si O Si O O O O O Si O Si O Si O O O O O O O O O Si O Si Si Si Si O Si O O O O O Si Si O O O O O O Si O Hf O Hf O O O O O O O O O Hf O Hf Hf O O O O O O Hf Hf O Hf Hf O O O O O O Hf Hf O Hf Hf Hf O O Hf O Hf O O Hf O Hf O O Hf Hf O Hf O O O O O O Hf O O O O Hf O Hf O O O O O O O O O O Tc O O O O O O O O O O O O Tc O O O Tc O O O O Tc Tc Tc O Tc O O O Tc O O O Tc O Tc O O Tc O O Tc O O O", "tags": "011000010001101000101101010110100101011010111000000101110001111011010101222121111121211212211212111121122221112122212222222212112221112211221111111111111111111111111111111111111111111111111111111111", "positions_angstrom": [[4.136, 7.156, 6.656], [8.195, 9.743, 12.559], [8.594, 0.607, 13.387], [8.192, 3.64, 8.974], [0.783, 10.255, 6.308], [3.46, 0.611, 9.34], [5.888, 6.121, 8.875], [4.472, 6.388, 12.072], [10.328, 5.417, 8.253], [1.398, 2.364, 6.801], [1.23, 7.497, 6.227], [6.946, 7.128, 13.882], [9.556, 9.296, 11.809], [1.045, 3.868, 6.377], [3.15, 2.904, 10.707], [9.166, 0.664, 9.173], [3.33, 0.616, 7.733], [4.938, 7.411, 9.271], [5.487, 6.833, 13.232], [4.761, 0.127, 7.193], [8.03, 2.254, 11.342], [7.909, 5.892, 13.546], [5.347, 4.935, 7.852], [4.193, 0.578, 11.918], [4.253, 4.158, 8.762], [2.011, 3.512, 14.594], [7.31, 9.97, 7.409], [0.521, 6.141, 10.529], [0.197, 9.096, 10.665], [4.71, 5.647, 6.537], [8.82, 3.354, 10.452], [0.608, 2.029, 8.182], [0.932, 1.259, 5.672], [0.794, 0.088, 10.258], [3.703, 7.352, 8.215], [4.763, 4.888, 11.471], [5.804, 9.42, 7.477], [5.589, 1.769, 10.432], [8.911, 4.777, 12.994], [8.168, 1.87, 7.027], [0.065, 1.36, 9.555], [9.794, 10.191, 6.904], [2.111, 1.622, 18.927], [6.878, 10.159, 11.663], [2.866, 6.482, 12.488], [0.265, 6.257, 5.784], [1.03, 7.616, 7.856], [5.348, 8.243, 6.409], [2.071, 10.156, 7.326], [5.714, 8.797, 8.981], [7.937, 3.423, 7.401], [10.32, 2.695, 10.439], [8.584, 0.428, 7.651], [3.967, 1.499, 10.564], [3.741, 4.366, 10.286], [1.928, 6.672, 11.154], [6.418, 3.913, 7.224], [10.377, 4.962, 6.69], [2.784, 7.264, 5.799], [4.627, 7.454, 10.846], [1.584, 8.287, 11.104], [8.813, 4.692, 11.376], [8.533, 3.33, 13.661], [0.256, 6.779, 9.021], [5.819, 0.888, 11.824], [7.655, 8.499, 13.442], [2.973, 2.084, 7.103], [9.95, 8.146, 9.554], [0.846, 8.879, 5.457], [10.434, 5.155, 13.446], [8.918, 4.305, 6.446], [7.909, 2.024, 12.953], [4.161, 0.001, 30.654], [10.78, 6.999, 29.191], [6.647, 1.75, 28.891], [5.207, 1.624, 26.166], [6.644, 5.249, 28.898], [4.566, 5.221, 24.706], [1.89, 4.46, 23.766], [7.326, 1.114, 26.006], [9.689, 9.169, 15.851], [4.305, 8.393, 24.761], [1.395, 8.748, 28.898], [3.919, 1.61, 16.858], [1.393, 5.25, 28.904], [8.983, 5.303, 26.613], [7.013, 2.639, 16.192], [2.868, 1.75, 30.283], [3.963, 9.059, 26.647], [9.409, 3.498, 30.659], [9.37, 1.755, 28.695], [3.528, 2.871, 25.332], [10.892, 0.287, 27.074], [4.123, 1.756, 28.699], [5.881, 2.772, 24.368], [10.78, 3.499, 29.188], [0.96, 1.69, 23.058], [5.695, 0.249, 24.482], [6.251, 3.121, 20.346], [1.894, 1.984, 26.598], [6.645, 8.748, 28.895], [5.598, 3.767, 22.176], [5.408, 3.472, 27.069], [4.121, 8.747, 28.702], [4.158, 3.499, 30.657], [9.367, 5.248, 28.702], [2.866, 5.248, 30.287], [10.545, 8.81, 26.298], [8.204, 4.152, 20.247], [3.955, 3.589, 23.445], [2.866, 8.748, 30.286], [5.75, 6.828, 25.003], [9.409, 0.002, 30.649], [9.408, 6.999, 30.661], [8.116, 8.748, 30.283], [10.325, 6.998, 27.07], [10.784, -0.0, 29.182], [6.968, 3.498, 30.708], [4.118, 5.248, 28.701], [8.117, 1.75, 30.279], [4.158, 6.998, 30.656], [5.533, -0.0, 29.184], [6.97, 0.001, 30.708], [1.718, 3.498, 30.714], [3.894, 4.718, 26.668], [8.115, 5.248, 30.286], [8.209, 3.53, 26.598], [9.286, 1.878, 26.432], [1.72, 0.0, 30.709], [1.718, 7.001, 30.718], [6.967, 7.0, 30.711], [5.588, 6.654, 22.673], [10.158, 5.956, 21.229], [1.338, 8.808, 17.401], [5.53, 3.499, 29.183], [9.37, 8.745, 28.7], [2.782, 2.183, 22.695], [3.348, 0.558, 26.277], [1.396, 1.751, 28.895], [5.53, 6.997, 29.185], [2.214, 6.878, 23.157], [2.397, 8.766, 23.882], [8.982, 9.931, 25.58], [2.57, 3.6, 27.475], [9.2, 1.115, 17.009], [5.315, 1.282, 21.148], [1.099, 0.612, 16.083], [7.603, 2.316, 21.864], [8.593, 2.436, 24.296], [10.118, 5.359, 24.811], [6.143, 9.151, 21.053], [6.668, 0.01, 16.879], [7.342, 3.162, 23.362], [5.816, 5.269, 20.094], [7.416, 6.201, 25.91], [3.69, 9.592, 22.326], [10.981, 7.795, 24.514], [7.012, 8.461, 24.56], [10.391, 4.304, 16.18], [7.191, 1.897, 18.934], [5.499, -0.208, 27.106], [3.454, 4.982, 21.773], [10.022, 10.061, 18.787], [7.751, 4.788, 23.296], [1.262, 8.846, 20.68], [1.241, 5.946, 24.42], [2.538, 3.904, 17.457], [2.766, 5.655, 10.126], [0.58, 1.976, 24.986], [6.444, 6.507, 17.162], [1.804, 6.136, 15.417], [10.504, 0.78, 21.334], [4.595, 3.024, 19.218], [2.158, 6.01, 25.872], [10.367, 9.747, 20.503], [0.957, 4.762, 14.97], [10.722, 9.958, 16.905], [2.062, 8.877, 25.98], [9.885, 4.372, 20.72], [10.858, 4.036, 19.409], [7.841, 5.757, 17.715], [4.041, 7.29, 20.496], [7.364, 10.165, 24.64], [5.206, 5.375, 17.091], [4.029, 9.961, 19.542], [6.73, 7.214, 15.492], [4.771, 10.115, 21.03], [8.026, 0.057, 23.167], [4.766, 6.016, 21.285], [10.342, 3.31, 22.06], [9.094, 8.885, 21.141], [3.264, 2.526, 18.092], [6.305, 1.781, 13.105], [4.918, 6.991, 26.867], [7.506, 1.418, 17.24], [6.025, 7.745, 18.209], [1.298, -0.209, 23.442], [10.65, 3.262, 27.091]]}, "run_times": ["melt and quench of 2 cells with the learned potential PET-MAD, 64 runs (198 atoms): 2,517 to 8,341 s each on 4 vCPUs (AMD EPYC, Intel Xeon).", "r²SCAN relaxation, 91 runs (198 atoms): 390 to 1,770 s each on 16 vCPUs (AMD EPYC, Intel Xeon).", "HSE06 single point (198 atoms): 1,706 s on 16 vCPUs (AMD EPYC).", "r²SCAN relaxation, 2 runs (198 atoms): 1,779 to 1,845 s each on 16 vCPUs (AMD EPYC, Intel Xeon)."]}